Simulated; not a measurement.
{"material": "amorphous SiO₂/largely crystalline HfO₂ with an oxide layer of 75% Lu and 25% Al", "family": "dipole layers between amorphous silica and largely crystalline hafnia", "design": {"dopant": "Al", "codopant": "Lu", "share": 75}, "added_cations_1e14_per_cm2": {"Al": 1.81, "Lu": 5.44}, "method": "Learned potentials made this structure. NEP89 quenched the two films, and PET-MAD relaxed them, and then, with every mass set to 25 u, melted the middle of the stack at 5000 K, held it at 3200 K for 4.5 ps, cooled it to 1400 K in 9 ps and then to 100 K, and relaxed it. r²SCAN at 500 eV (PAW, Γ point, dipole correction) then relaxed it for up to 12 steps, towards 0.12 eV/Å. Atoms tagged 0 stayed where the potentials put them, and those tagged 2 moved as one body. The undoped stacks' and crystalline oxides' values were calculated beforehand in the DFT code, with the same PAW files. A threshold shift is the vacuum step of a blank, which is the same stack with a layer of HfO₂, less this stack's.", "check_against_measurements": "This method missed its check: for six elements, differences between mean shifts were 0.32 V off, where 0.25 was allowed and predicting no change gives 0.44. That supports a large change's direction, and not its size. The other quantities are unchecked. Measured with Al alone, in other stacks: +40 mV for each 10¹⁴/cm² (Suarez-Segovia et al., IEEE Electron Device Letters), and +0.12 V for 0.56 nm of its oxide (Zheng et al., IEEE Transactions on Electron Devices, 2022). No measured shift was compared for Lu.", "limits": "There is no silicon channel, gate metal or fixed charge, and the layer was put at the interface by hand. The potentials have no explicit long-range electrostatics. PET-MAD's energies favour large dipoles more than r²SCAN's do, so it probably exaggerates differences between layers. The slab's free faces can set its gap. The melt's height is fixed by an assumed volume for each oxide, which the added thickness mostly repeats.", "note": "This is one small glass. Its step scatters from glass to glass by 0.6 to 1.2 V, depending on the layer, so only the mean of many is a prediction. A state's shares are as the DFT code divides it among the atoms, and another division would give other shares.", "zero_of_the_shifts": "The blank only adds HfO₂ to HfO₂, which should shift nothing, yet its vacuum step lies 0.26 ± 0.05 V from that of the stack with no layer, for an unknown cause. So the zero of these shifts is unsure by about that much, and those from the blank were mostly more negative than the measured ones. This layer's mean shift is negative from the blank and positive from the stack with no layer, so the calculation doesn't show which way it moves a threshold.", "threshold_shift_of_all_cells_V": {"mean": -0.116, "standard_error": 0.075, "cells": 128, "mean_from_the_stack_with_no_layer": 0.149}, "r2SCAN": {"vacuum_step_hafnia_less_silica_eV": -1.224, "slab_gap_eV": 3.733, "highest_filled_state_shares": {"O": 0.94, "Si": 0.01, "Hf": 0.02, "Lu": 0.02, "Al": 0.0}, "lowest_empty_state_shares": {"O": 0.41, "Si": 0.0, "Hf": 0.58, "Lu": 0.0, "Al": 0.0}, "threshold_shift_V": 0.677, "largest_force_left_eV_per_angstrom": 0.079, "dopants": {"Al": {"effective_coordination_number": 4.32, "oxygen_bond_angstrom": 1.807, "share_of_its_oxygens_on_Si": 0.44, "share_of_its_oxygens_on_Hf": 0.56}, "Lu": {"effective_coordination_number": 4.93, "oxygen_bond_angstrom": 2.195, "share_of_its_oxygens_on_Si": 0.52, "share_of_its_oxygens_on_Hf": 0.52}}, "Si_O_Si_bridges": 41, "oxygens_on_one_Si": 14, "O_O_bonds": 0}, "structure_from_the_learned_potentials": {"cell_angstrom": [10.5, 10.5, 29.0], "elements": "O O Si Si O O O O O Si O O O Si Si Si O O Si O Si O O Si O Si O Si O O O O O O O Si Si O Si O Si Si Si O O O Si Si O Si O O O O Si O O Si O O O O O O Si O O O O O Si O Hf O O O O Hf Hf Hf O O O O O Hf O Hf O Hf O O O O Hf Hf O O Hf O O O Hf Hf Hf O O O O Hf O O Hf O O Hf Hf O O O O O O O O Hf O Hf O O O O Hf O O O Hf Hf O Hf O O Hf O Lu O O O O O Al Lu O O Lu Lu Al Lu O O O Lu O O", "tags": "01011100010100111110101100111011011000000010000101000001101110110101001122121222111121212111222212121112122211222112112212211112111212212221121211111111111111111111", "positions_angstrom": [[4.548, 9.423, 6.23], [9.904, 3.477, 9.329], [1.286, 8.733, 8.839], [0.644, 2.498, 9.702], [4.598, 0.85, 12.874], [3.403, 0.685, 10.394], [8.358, 1.677, 8.4], [8.595, 7.397, 7.693], [8.01, 4.345, 7.505], [5.033, 5.867, 10.037], [7.079, 8.586, 5.74], [0.355, 1.502, 10.963], [4.397, 6.359, 8.617], [4.321, 5.8, 7.12], [5.948, 8.096, 11.886], [3.8, 10.473, 11.804], [9.008, 8.569, 10.077], [9.666, 3.18, 18.692], [1.921, 3.279, 14.17], [0.946, 1.65, 8.382], [9.35, 7.222, 9.167], [2.76, 8.645, 8.151], [6.24, 1.644, 9.734], [6.022, 3.103, 10.509], [8.089, 6.135, 5.514], [7.242, 4.876, 6.161], [5.687, 7.254, 13.265], [3.438, 2.212, 9.829], [4.664, 9.1, 11.594], [6.336, 0.711, 5.258], [7.403, 8.837, 12.07], [3.824, 5.602, 11.086], [6.229, 2.314, 7.297], [6.04, 0.748, 15.25], [2.848, 4.054, 13.06], [0.662, 1.818, 6.771], [0.393, 9.435, 6.164], [3.767, 2.085, 8.232], [6.037, 2.273, 5.7], [2.039, 2.406, 6.195], [8.977, 3.139, 7.969], [6.831, 1.205, 8.298], [0.806, 0.019, 11.357], [0.237, 0.528, 5.865], [6.647, 10.227, 7.677], [4.456, 2.57, 5.559], [3.451, 2.866, 6.814], [8.986, 8.612, 11.697], [1.895, 8.942, 5.722], [2.601, 5.382, 12.155], [9.952, 2.892, 6.686], [6.951, 3.549, 5.188], [3.434, 4.455, 7.097], [9.718, 8.455, 5.571], [8.378, 7.651, 6.106], [4.441, 2.947, 10.84], [2.092, 3.12, 10.039], [3.227, 8.516, 6.577], [9.724, 7.41, 12.509], [1.124, 5.465, 11.579], [10.061, 9.834, 12.141], [3.613, 6.975, 6.25], [8.316, 4.8, 13.839], [5.984, 4.556, 9.737], [6.135, 9.835, 6.18], [8.94, 5.982, 10.085], [0.512, 7.299, 9.016], [2.152, 10.212, 12.323], [0.296, 9.447, 7.777], [5.799, 5.492, 6.554], [7.519, 1.149, 15.83], [1.269, 9.555, 10.178], [1.437, 0.175, 22.282], [5.272, 8.929, 21.803], [0.806, 7.145, 20.104], [0.069, 0.179, 23.755], [3.302, 8.49, 19.092], [9.274, 1.925, 23.382], [1.437, 7.175, 22.281], [9.274, 8.923, 23.385], [2.743, 6.652, 13.224], [7.556, 7.163, 15.888], [4.087, 0.516, 19.244], [8.591, 8.39, 18.928], [5.317, 7.178, 23.761], [0.621, 3.422, 17.026], [8.129, 0.175, 23.81], [4.106, 5.8, 19.903], [2.549, 1.925, 21.998], [10.47, 5.324, 19.57], [4.634, 2.856, 17.624], [1.068, 3.693, 20.272], [0.07, 7.178, 23.756], [8.129, 3.676, 23.809], [4.022, 8.924, 23.386], [6.686, 7.175, 22.287], [6.566, 4.969, 16.912], [0.022, 5.431, 21.798], [2.453, 10.197, 18.439], [7.797, 1.925, 21.999], [6.129, 8.999, 18.005], [2.438, 10.458, 16.487], [6.772, 5.75, 14.92], [1.437, 3.675, 22.281], [5.109, 9.136, 19.663], [8.129, 7.174, 23.812], [5.318, 0.177, 23.76], [7.798, 5.426, 21.998], [0.53, 9.444, 17.914], [4.999, 2.359, 19.515], [7.8, 8.924, 21.999], [5.318, 3.677, 23.761], [4.021, 5.425, 23.387], [5.48, 3.864, 14.798], [8.562, 5.55, 18.896], [4.022, 1.924, 23.388], [0.209, 1.842, 19.748], [9.341, 0.364, 19.688], [0.023, 8.93, 21.798], [5.271, 5.43, 21.804], [5.761, 7.086, 19.956], [0.069, 3.676, 23.754], [2.877, 3.676, 23.809], [3.391, 8.866, 14.309], [0.383, 9.236, 14.841], [7.81, 3.811, 18.025], [3.961, 3.872, 20.156], [6.686, 0.174, 22.288], [6.464, 0.182, 20.159], [8.607, 0.004, 16.286], [6.754, 3.365, 19.76], [2.877, 0.175, 23.81], [0.292, 0.063, 16.174], [0.022, 1.93, 21.796], [2.55, 8.926, 21.995], [1.342, 0.069, 20.185], [9.273, 5.425, 23.383], [6.686, 3.676, 22.287], [5.271, 1.93, 21.803], [4.324, 4.416, 16.434], [2.302, 3.916, 15.72], [2.876, 7.175, 23.808], [10.279, 8.943, 19.689], [2.549, 5.426, 21.997], [7.724, 10.384, 18.425], [4.13, 5.642, 18.037], [8.033, 2.14, 14.612], [2.429, 1.769, 14.262], [0.348, 3.709, 13.808], [7.352, 1.878, 17.311], [4.129, 7.3, 14.163], [7.171, 7.059, 17.944], [4.702, 6.242, 15.395], [9.258, 4.085, 16.371], [1.341, 8.359, 13.354], [6.092, 2.346, 13.555], [9.292, 3.454, 14.707], [9.599, 5.341, 11.973], [1.314, 1.736, 18.07], [5.971, 7.055, 10.641], [6.939, 3.134, 11.797], [3.833, 0.335, 14.96], [0.994, 5.151, 17.95], [10.498, 1.981, 15.67]]}, "structure_after_r2SCAN": {"cell_angstrom": [10.5, 10.5, 29.0], "elements": "O O Si Si O O O O O Si O O O Si Si Si O O Si O Si O O Si O Si O Si O O O O O O O Si Si O Si O Si Si Si O O O Si Si O Si O O O O Si O O Si O O O O O O Si O O O O O Si O Hf O O O O Hf Hf Hf O O O O O Hf O Hf O Hf O O O O Hf Hf O O Hf O O O Hf Hf Hf O O O O Hf O O Hf O O Hf Hf O O O O O O O O Hf O Hf O O O O Hf O O O Hf Hf O Hf O O Hf O Lu O O O O O Al Lu O O Lu Lu Al Lu O O O Lu O O", "tags": "01011100010100111110101100111011011000000010000101000001101110110101001122121222111121212111222212121112122211222112112212211112111212212221121211111111111111111111", "positions_angstrom": [[4.548, 9.423, 6.23], [9.897, 3.517, 9.297], [1.286, 8.733, 8.839], [0.633, 2.547, 9.674], [4.286, 0.999, 12.97], [3.307, 0.727, 10.409], [8.358, 1.677, 8.4], [8.595, 7.397, 7.693], [8.01, 4.345, 7.505], [4.941, 5.897, 10.079], [7.079, 8.586, 5.74], [0.291, 1.56, 10.921], [4.397, 6.359, 8.617], [4.321, 5.8, 7.12], [5.808, 8.205, 11.909], [3.622, 10.57, 11.865], [8.956, 8.589, 10.048], [9.132, 3.566, 18.722], [1.577, 3.567, 14.233], [0.946, 1.65, 8.382], [9.343, 7.231, 9.17], [2.76, 8.645, 8.151], [6.238, 1.686, 9.727], [5.991, 3.122, 10.531], [8.089, 6.135, 5.514], [7.242, 4.876, 6.161], [5.492, 7.438, 13.32], [3.404, 2.239, 9.823], [4.547, 9.238, 11.666], [6.336, 0.711, 5.258], [7.282, 8.913, 12.022], [3.698, 5.623, 11.092], [6.229, 2.314, 7.297], [5.596, 1.094, 15.318], [2.597, 4.309, 13.172], [0.662, 1.818, 6.771], [0.393, 9.435, 6.164], [3.767, 2.085, 8.232], [6.037, 2.273, 5.7], [2.039, 2.406, 6.195], [8.977, 3.139, 7.969], [6.831, 1.205, 8.298], [0.699, 0.066, 11.3], [0.237, 0.528, 5.865], [6.647, 10.227, 7.677], [4.456, 2.57, 5.559], [3.451, 2.866, 6.814], [8.863, 8.674, 11.659], [1.895, 8.942, 5.722], [2.428, 5.56, 12.138], [9.952, 2.892, 6.686], [6.951, 3.549, 5.188], [3.434, 4.455, 7.097], [9.718, 8.455, 5.571], [8.378, 7.651, 6.106], [4.409, 2.943, 10.867], [2.076, 3.174, 10.007], [3.227, 8.516, 6.577], [9.583, 7.513, 12.539], [0.968, 5.545, 11.527], [9.929, 9.91, 12.071], [3.613, 6.975, 6.25], [7.989, 5.068, 13.867], [5.923, 4.6, 9.812], [6.135, 9.835, 6.18], [8.887, 6.016, 10.091], [0.512, 7.299, 9.016], [1.982, 10.309, 12.34], [0.296, 9.447, 7.777], [5.799, 5.492, 6.554], [7.074, 1.496, 15.883], [1.224, 9.575, 10.171], [0.706, 0.606, 22.364], [4.541, 9.361, 21.884], [0.154, 7.569, 20.176], [-0.662, 0.61, 23.836], [2.718, 8.84, 19.195], [8.543, 2.356, 23.464], [0.705, 7.606, 22.362], [8.543, 9.355, 23.466], [2.562, 6.928, 13.08], [7.155, 7.463, 15.948], [3.474, 0.91, 19.344], [7.988, 8.789, 18.956], [4.586, 7.609, 23.842], [0.166, 3.806, 17.099], [7.398, 0.606, 23.892], [3.528, 6.257, 19.888], [1.818, 2.356, 22.08], [9.892, 5.734, 19.621], [4.148, 3.202, 17.664], [0.425, 4.109, 20.362], [-0.662, 7.609, 23.837], [7.398, 4.107, 23.891], [3.29, 9.355, 23.468], [5.954, 7.607, 22.369], [6.116, 5.277, 16.922], [-0.709, 5.862, 21.879], [1.866, 10.57, 18.535], [7.066, 2.357, 22.08], [5.518, 9.377, 18.054], [1.942, 10.806, 16.578], [6.457, 6.024, 14.942], [0.706, 4.107, 22.363], [4.518, 9.538, 19.737], [7.397, 7.606, 23.893], [4.586, 0.608, 23.841], [7.067, 5.858, 22.079], [-0.039, 9.835, 17.976], [4.374, 2.773, 19.582], [7.068, 9.356, 22.08], [4.586, 4.108, 23.843], [3.29, 5.856, 23.469], [5.12, 4.16, 14.829], [7.999, 5.936, 18.925], [3.291, 2.355, 23.469], [-0.375, 2.245, 19.824], [8.735, 0.783, 19.726], [-0.709, 9.361, 21.88], [4.54, 5.861, 21.885], [5.192, 7.524, 20.098], [-0.662, 4.108, 23.835], [2.145, 4.107, 23.891], [3.058, 9.075, 14.416], [-0.004, 9.604, 14.84], [7.28, 4.161, 18.109], [3.33, 4.327, 20.135], [5.955, 0.606, 22.369], [5.835, 0.603, 20.219], [8.132, 0.337, 16.355], [6.145, 3.752, 19.786], [2.146, 0.606, 23.891], [-0.2, 0.392, 16.198], [-0.709, 2.361, 21.878], [1.819, 9.357, 22.076], [0.714, 0.463, 20.264], [8.542, 5.856, 23.465], [5.954, 4.107, 22.369], [4.539, 2.362, 21.885], [3.962, 4.762, 16.445], [1.878, 4.242, 15.77], [2.145, 7.606, 23.89], [9.651, 9.362, 19.748], [1.818, 5.857, 22.078], [7.115, 10.779, 18.487], [3.835, 6.053, 18.052], [7.617, 2.446, 14.662], [2.049, 2.044, 14.318], [0.005, 3.992, 13.805], [6.884, 2.245, 17.343], [3.868, 7.565, 14.13], [6.585, 7.428, 17.964], [4.359, 6.547, 15.412], [8.834, 4.436, 16.395], [1.03, 8.57, 13.481], [5.686, 2.624, 13.564], [8.927, 3.713, 14.761], [9.454, 5.415, 12.045], [0.804, 2.136, 18.182], [5.817, 7.123, 10.706], [6.846, 3.15, 11.86], [3.405, 0.589, 15.054], [0.514, 5.527, 18.056], [10.07, 2.336, 15.714]]}, "run_times": ["melt and quench of 2 cells with the learned potential PET-MAD, 64 runs (164 atoms): 2,341 to 5,345 s each on 4 vCPUs (AMD EPYC, Intel Xeon).", "r²SCAN relaxation, 128 runs (164 atoms): 129 to 1,800 s each on 16 vCPUs (AMD EPYC, Intel Xeon).", "HSE06 single point, 4 runs (164 atoms): 453 to 1,175 s each on 16 vCPUs (AMD EPYC, Intel Xeon)."]}